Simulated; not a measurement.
{"series": "Loss of Ph from MPh(NMe2)3 as a radical, in the gas", "what_changes": "the central atom, M", "about": "These values are gathered from the members' own records, and the series may have further members that aren't given here. A pair of members is compared in the methods that have both. The methods disagree on it if two put it in opposite orders, each by more than any stated margin, and it's otherwise too close to tell if one is within that margin. Signs are counted likewise. A percentage is null where the mean size is within the margin. Agreement between methods doesn't show that they're right.", "quantities": [{"quantity": "the reaction's enthalpy at 298 K, in kJ/mol", "methods_and_checks": [{"for": ["TiPh(NMe2)3", "ZrPh(NMe2)3", "HfPh(NMe2)3"], "about": "Single points, in Gaussian bases, on PBE0-D3(BJ) structures, with shared vibrational and spin–orbit terms. CCSD(T) is in a triple-zeta basis, with MP2's correction to quadruple zeta. A member may never have been made. The check that follows covers only the members that are marked as within it. On 30 measured transition metals' bond enthalpies (nearly all to F, Cl or methyl, and none of them to Zr or Hf), ωB97M-V is off by a mean of 18 kJ/mol (4.8%), and passes the marks that were set beforehand."}, {"for": ["SiPh(NMe2)3"], "about": "Single points, in Gaussian bases, on PBE0-D3(BJ) structures, with shared vibrational and spin–orbit terms. CCSD(T) is in a triple-zeta basis, with MP2's correction to quadruple zeta. A member may never have been made. The check that follows covers only the members that are marked as within it. On 36 measured main-group bond enthalpies (nearly all to H, halogens or alkyls, and none of them to Ga or In), ωB97M-V is off by a mean of 10 kJ/mol (3.1%), and passes the marks that were set beforehand."}], "members": [{"member": "TiPh(NMe2)3", "note": "ωB97M-V's reaction energy is 26 kJ/mol below CCSD(T)'s 347 (both electronic), so the main value is unsure.", "ωB97M-V": 312.0, "PBE0-D3(BJ)": 308.3, "r²SCAN-D4": 309.6, "ωB97M(2)": 334.7, "CCSD(T)": 338.5}, {"member": "ZrPh(NMe2)3", "ωB97M-V": 361.6, "PBE0-D3(BJ)": 343.0, "r²SCAN-D4": 327.4, "ωB97M(2)": 363.0, "CCSD(T)": 359.1}, {"member": "HfPh(NMe2)3", "ωB97M-V": 388.7, "PBE0-D3(BJ)": 367.5, "r²SCAN-D4": 351.0, "ωB97M(2)": 391.2, "CCSD(T)": 383.2}, {"member": "SiPh(NMe2)3", "ωB97M-V": 443.7, "PBE0-D3(BJ)": 414.8, "r²SCAN-D4": 392.4, "ωB97M(2)": 441.9, "CCSD(T)": 434.2}], "agreement": {"margin": 4.0, "all methods": {"on_each_member's_sign": {"agree": 4, "disagree": 0}, "on_each_pair's_order": {"agree": 6, "disagree": 0}}, "PBE0-D3(BJ) against ωB97M-V": {"on_each_member's_sign": {"agree": 4, "disagree": 0}, "on_each_pair's_order": {"agree": 6, "disagree": 0}, "mean_difference": -18.1, "mean_absolute_difference_as_percent_of_the_mean_size": 4.8, "mean_absolute_difference_in_changes_between_members_as_percent_of_their_mean_size": 18.5}, "r²SCAN-D4 against ωB97M-V": {"on_each_member's_sign": {"agree": 4, "disagree": 0}, "on_each_pair's_order": {"agree": 6, "disagree": 0}, "mean_difference": -31.4, "mean_absolute_difference_as_percent_of_the_mean_size": 8.3, "mean_absolute_difference_in_changes_between_members_as_percent_of_their_mean_size": 35.6}, "ωB97M(2) against ωB97M-V": {"on_each_member's_sign": {"agree": 4, "disagree": 0}, "on_each_pair's_order": {"agree": 6, "disagree": 0}, "mean_difference": 6.2, "mean_absolute_difference_as_percent_of_the_mean_size": 1.9, "mean_absolute_difference_in_changes_between_members_as_percent_of_their_mean_size": 17.7}, "CCSD(T) against ωB97M-V": {"on_each_member's_sign": {"agree": 4, "disagree": 0}, "on_each_pair's_order": {"agree": 6, "disagree": 0}, "mean_difference": 2.25, "mean_absolute_difference_as_percent_of_the_mean_size": 2.9, "mean_absolute_difference_in_changes_between_members_as_percent_of_their_mean_size": 26.3}}}, {"quantity": "the length of the bond that breaks, in Å", "methods_and_checks": ["Relaxed in PBE0-D3(BJ), in the DFT code. On 33 measured gas-phase bond lengths, PBE0-D3(BJ) is off by a mean of 0.009 Å (0.5%), and passes the marks that were set beforehand."], "members": [{"member": "TiPh(NMe2)3", "PBE0-D3(BJ)": 2.12}, {"member": "ZrPh(NMe2)3", "PBE0-D3(BJ)": 2.27}, {"member": "HfPh(NMe2)3", "PBE0-D3(BJ)": 2.244}, {"member": "SiPh(NMe2)3", "PBE0-D3(BJ)": 1.875}]}]}